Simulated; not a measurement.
{"material": "amorphous SiO₂/largely crystalline HfO₂ with an oxide layer of 75% La and 25% Rb", "family": "dipole layers between amorphous silica and largely crystalline hafnia", "design": {"dopant": "Rb", "codopant": "La", "share": 75}, "added_cations_1e14_per_cm2": {"La": 5.44, "Rb": 1.81}, "method": "Learned potentials made this structure. NEP89 quenched the two films, and PET-MAD relaxed them, and then, with every mass set to 25 u, melted the middle of the stack at 5000 K, held it at 3200 K for 4.5 ps, cooled it to 1400 K in 9 ps and then to 100 K, and relaxed it. r²SCAN at 500 eV (PAW, Γ point, dipole correction) then relaxed it for up to 12 steps, towards 0.12 eV/Å. Atoms tagged 0 stayed where the potentials put them, and those tagged 2 moved as one body. The undoped stacks' and crystalline oxides' values were calculated beforehand in the DFT code, with the same PAW files. A threshold shift is the vacuum step of a blank, which is the same stack with a layer of HfO₂, less this stack's.", "check_against_measurements": "This method missed its check: for six elements, differences between mean shifts were 0.32 V off, where 0.25 was allowed and predicting no change gives 0.44. That supports a large change's direction, and not its size. The other quantities are unchecked. No measured shift was compared for Rb.", "limits": "There is no silicon channel, gate metal or fixed charge, and the layer was put at the interface by hand. The potentials have no explicit long-range electrostatics. PET-MAD's energies favour large dipoles more than r²SCAN's do, so it probably exaggerates differences between layers. The slab's free faces can set its gap. The melt's height is fixed by an assumed volume for each oxide, which the added thickness mostly repeats.", "note": "This is one small glass. Its step scatters from glass to glass by 0.6 to 1.2 V, depending on the layer, so only the mean of many is a prediction. A state's shares are as the DFT code divides it among the atoms, and another division would give other shares.", "zero_of_the_shifts": "The blank only adds HfO₂ to HfO₂, which should shift nothing, yet its vacuum step lies 0.26 ± 0.05 V from that of the stack with no layer, for an unknown cause. So the zero of these shifts is unsure by about that much, and those from the blank were mostly more negative than the measured ones.", "threshold_shift_of_all_cells_V": {"mean": -1.153, "standard_error": 0.085, "cells": 126, "mean_from_the_stack_with_no_layer": -0.885}, "r2SCAN": {"vacuum_step_hafnia_less_silica_eV": -0.577, "slab_gap_eV": 4.176, "highest_filled_state_shares": {"O": 0.93, "Si": 0.02, "Hf": 0.02, "Rb": 0.0, "La": 0.04}, "lowest_empty_state_shares": {"O": 0.4, "Si": 0.0, "Hf": 0.6, "Rb": 0.0, "La": 0.0}, "threshold_shift_V": -1.264, "largest_force_left_eV_per_angstrom": 1.19, "dopants": {"La": {"effective_coordination_number": 5.75, "oxygen_bond_angstrom": 2.444, "share_of_its_oxygens_on_Si": 0.36, "share_of_its_oxygens_on_Hf": 0.6}, "Rb": {"effective_coordination_number": 5.83, "oxygen_bond_angstrom": 2.856, "share_of_its_oxygens_on_Si": 0.92, "share_of_its_oxygens_on_Hf": 0.0}}, "Si_O_Si_bridges": 43, "oxygens_on_one_Si": 10, "O_O_bonds": 0}, "structure_from_the_learned_potentials": {"cell_angstrom": [10.5, 10.5, 30.0], "elements": "O Si O Si O O Si Si O Si O Si O O O O Si O O O O Si Si O O O Si O O O O O Si O O O O Si O O O O Si O O Si Si Si O O O Si O O Si O O O O O O Si Si O O O O O Si Si Si Si O Hf O O Hf O O O Hf Hf O O O Hf O Hf O Hf O O Hf O O O O Hf O O O O O Hf Hf O O Hf Hf O O Hf Hf O Hf O O Hf O O O O O O O O Hf O Hf O Hf O O O O O O Hf O O O Hf Hf Hf O Rb O O O La La O La O O La Rb La O O O La", "tags": "001110000111110001010111100110010101011101101011111100110110000000000011112222222112121111212222121111112121222222222121111222211122121211112111111111111111111111", "positions_angstrom": [[10.264, 2.8, 5.716], [2.263, 7.018, 7.26], [8.93, 10.28, 12.967], [7.693, 0.774, 13.376], [3.381, 6.423, 11.195], [3.798, 2.827, 8.505], [10.419, 5.594, 7.756], [8.931, 3.667, 6.224], [3.517, 6.931, 6.257], [5.963, 6.479, 13.489], [6.186, 2.842, 9.982], [4.544, 2.656, 9.962], [7.899, 4.142, 11.602], [3.945, 8.903, 10.093], [2.628, 7.058, 8.841], [5.298, 7.05, 8.081], [6.586, 6.3, 8.673], [3.845, 3.167, 16.996], [7.691, 7.498, 8.738], [8.959, 6.424, 10.766], [1.378, 5.684, 7.077], [2.616, 2.057, 16.945], [5.283, 9.506, 12.893], [8.928, 2.413, 10.094], [0.549, 0.19, 11.379], [4.754, 1.205, 6.564], [3.985, 2.627, 6.901], [5.87, 9.816, 11.361], [10.416, 1.823, 13.519], [5.816, 10.239, 8.534], [1.142, 0.468, 6.346], [5.311, 7.892, 13.098], [9.658, 3.0, 8.786], [0.738, 9.918, 14.052], [2.437, 2.69, 6.352], [1.514, 7.028, 15.396], [10.167, 6.987, 8.532], [7.616, 5.697, 11.346], [5.199, 5.266, 12.71], [3.88, 10.001, 13.424], [7.506, 3.908, 5.438], [1.52, 8.31, 10.838], [5.001, 10.137, 10.039], [3.308, 9.922, 7.656], [3.331, 0.663, 16.535], [5.055, 7.336, 6.494], [0.586, 9.528, 10.256], [9.072, 7.518, 9.562], [6.446, 5.824, 10.216], [7.29, 1.633, 12.044], [9.56, 8.925, 10.155], [3.738, 5.044, 12.027], [1.452, 8.335, 6.752], [1.031, 9.946, 8.752], [2.928, 7.67, 10.287], [4.275, 1.084, 10.304], [5.306, 8.948, 6.27], [3.867, 3.744, 10.976], [7.436, 6.448, 12.755], [5.923, 6.235, 5.628], [10.247, 4.506, 8.938], [1.723, 9.815, 7.331], [6.281, 4.722, 6.2], [6.855, 5.044, 7.689], [4.933, 3.802, 6.272], [8.547, 2.899, 7.607], [9.44, 5.187, 6.534], [0.447, 2.175, 8.201], [0.943, 2.064, 6.631], [4.836, 10.209, 7.228], [0.009, 0.35, 12.953], [7.521, 2.72, 10.915], [0.699, 9.405, 16.959], [0.902, 9.575, 18.927], [0.791, 6.47, 24.498], [0.786, 8.912, 24.56], [9.541, 2.524, 24.137], [2.537, 6.519, 22.54], [4.287, 6.469, 24.497], [2.538, 1.272, 22.556], [2.537, 7.765, 24.129], [4.531, 4.23, 18.63], [6.287, 5.444, 18.768], [9.538, 9.244, 22.747], [5.693, 7.989, 18.797], [6.04, 2.524, 24.137], [4.339, 0.144, 20.967], [5.995, 1.491, 20.322], [10.119, 8.016, 19.209], [2.719, 6.453, 20.42], [6.035, 6.523, 22.539], [4.175, 2.615, 20.12], [0.79, 5.107, 23.022], [2.538, 3.99, 22.74], [7.789, 8.912, 24.562], [0.789, 3.669, 24.556], [7.745, 2.664, 20.714], [9.538, 7.768, 24.13], [4.449, 5.313, 20.766], [4.311, 7.847, 20.875], [7.754, 5.307, 20.917], [2.595, 4.88, 19.131], [6.231, 2.877, 18.636], [9.372, 6.661, 20.488], [4.288, 10.359, 23.038], [2.677, 0.056, 19.043], [9.541, 6.52, 22.543], [0.662, 4.109, 18.959], [7.79, 10.36, 23.04], [6.04, 3.995, 22.742], [7.79, 1.227, 24.515], [2.539, 2.522, 24.138], [0.788, 10.359, 23.038], [9.542, 3.99, 22.738], [7.792, 5.106, 23.019], [0.792, 1.225, 24.514], [4.286, 8.91, 24.558], [9.524, 1.503, 20.417], [4.29, 1.224, 24.513], [9.792, 0.314, 18.819], [0.775, 5.646, 20.782], [6.075, 6.236, 15.04], [0.786, 0.098, 20.892], [6.04, 9.248, 22.75], [7.792, 3.669, 24.552], [6.039, 1.276, 22.556], [6.038, 7.766, 24.129], [2.411, 8.009, 19.168], [5.848, 7.069, 16.88], [0.764, 2.737, 20.636], [4.288, 5.106, 23.021], [2.537, 9.245, 22.747], [9.426, 2.896, 18.742], [9.539, 1.271, 22.557], [4.283, 5.764, 17.19], [7.787, 6.472, 24.493], [7.931, 0.063, 16.753], [2.456, 1.571, 20.394], [1.85, 2.325, 18.413], [7.777, 0.198, 20.803], [4.288, 3.667, 24.554], [7.798, 4.023, 19.271], [4.214, 9.281, 19.452], [6.041, 6.738, 20.43], [4.99, 8.775, 16.3], [10.135, 7.531, 13.161], [9.388, 5.419, 18.905], [6.454, 10.251, 13.784], [7.865, 7.422, 17.058], [7.861, 9.351, 18.68], [9.917, 1.104, 15.9], [0.734, 4.926, 17.117], [10.204, 6.998, 16.937], [7.847, 1.656, 14.695], [1.492, 2.488, 15.873], [2.63, 9.177, 15.309], [0.708, 3.563, 11.743], [5.863, 0.583, 16.209], [2.658, 4.783, 13.16], [7.745, 7.82, 20.568], [5.72, 0.15, 18.798], [2.545, 4.958, 15.612]]}, "structure_after_r2SCAN": {"cell_angstrom": [10.5, 10.5, 30.0], "elements": "O Si O Si O O Si Si O Si O Si O O O O Si O O O O Si Si O O O Si O O O O O Si O O O O Si O O O O Si O O Si Si Si O O O Si O O Si O O O O O O Si Si O O O O O Si Si Si Si O Hf O O Hf O O O Hf Hf O O O Hf O Hf O Hf O O Hf O O O O Hf O O O O O Hf Hf O O Hf Hf O O Hf Hf O Hf O O Hf O O O O O O O O Hf O Hf O Hf O O O O O O Hf O O O Hf Hf Hf O Rb O O O La La O La O O La Rb La O O O La", "tags": "001110000111110001010111100110010101011101101011111100110110000000000011112222222112121111212222121111112121222222222121111222211122121211112111111111111111111111", "positions_angstrom": [[10.264, 2.8, 5.716], [2.263, 7.018, 7.26], [8.741, 10.162, 13.044], [7.655, 0.803, 13.472], [3.343, 6.47, 11.188], [3.798, 2.827, 8.505], [10.419, 5.594, 7.756], [8.931, 3.667, 6.224], [3.517, 6.931, 6.257], [5.949, 6.555, 13.411], [6.262, 2.799, 9.973], [4.622, 2.657, 9.918], [7.918, 4.173, 11.61], [3.99, 8.913, 10.088], [2.628, 7.058, 8.841], [5.298, 7.05, 8.081], [6.586, 6.3, 8.673], [4.343, 2.82, 16.924], [7.691, 7.498, 8.738], [8.953, 6.459, 10.77], [1.378, 5.684, 7.077], [2.911, 2.025, 16.561], [5.261, 9.615, 12.806], [8.954, 2.393, 10.097], [0.426, -0.003, 11.521], [4.754, 1.205, 6.564], [3.985, 2.627, 6.901], [5.965, 9.856, 11.323], [10.902, 0.688, 14.187], [5.816, 10.239, 8.534], [1.142, 0.468, 6.346], [5.35, 8.02, 13.136], [9.658, 3.0, 8.786], [0.47, 8.652, 13.531], [2.437, 2.69, 6.352], [1.914, 6.926, 15.284], [10.167, 6.987, 8.532], [7.63, 5.727, 11.372], [5.286, 5.376, 12.505], [3.758, 10.051, 13.014], [7.506, 3.908, 5.438], [1.506, 8.294, 10.752], [5.038, 10.153, 10.034], [3.308, 9.922, 7.656], [3.407, 0.565, 16.104], [5.055, 7.336, 6.494], [0.53, 9.501, 10.256], [9.063, 7.525, 9.552], [6.468, 5.834, 10.217], [7.359, 1.699, 12.129], [9.501, 8.969, 10.054], [3.816, 5.081, 11.918], [1.452, 8.335, 6.752], [1.031, 9.946, 8.752], [2.94, 7.712, 10.258], [4.3, 1.099, 10.304], [5.306, 8.948, 6.27], [3.979, 3.786, 10.89], [7.472, 6.489, 12.796], [5.923, 6.235, 5.628], [10.247, 4.506, 8.938], [1.723, 9.815, 7.331], [6.281, 4.722, 6.2], [6.855, 5.044, 7.689], [4.933, 3.802, 6.272], [8.547, 2.899, 7.607], [9.44, 5.187, 6.534], [0.447, 2.175, 8.201], [0.943, 2.064, 6.631], [4.836, 10.209, 7.228], [-0.124, -0.442, 13.11], [7.587, 2.73, 10.945], [0.859, 9.128, 16.754], [1.225, 9.27, 18.717], [1.132, 6.158, 24.3], [1.127, 8.6, 24.362], [9.881, 2.212, 23.939], [2.878, 6.207, 22.342], [4.627, 6.157, 24.299], [2.879, 0.959, 22.358], [2.878, 7.453, 23.931], [4.892, 3.924, 18.582], [6.644, 5.131, 18.648], [9.878, 8.932, 22.549], [6.17, 7.741, 18.748], [6.38, 2.212, 23.939], [4.64, -0.206, 20.735], [6.328, 1.165, 20.187], [10.394, 7.743, 18.971], [3.056, 6.151, 20.209], [6.375, 6.211, 22.341], [4.485, 2.29, 19.969], [1.131, 4.794, 22.824], [2.878, 3.677, 22.542], [8.129, 8.6, 24.364], [1.129, 3.356, 24.358], [8.13, 2.365, 20.537], [9.878, 7.455, 23.932], [4.796, 4.994, 20.602], [4.609, 7.518, 20.574], [8.119, 5.003, 20.747], [2.918, 4.48, 19.028], [6.564, 2.547, 18.489], [9.723, 6.368, 20.286], [4.629, 10.046, 22.84], [2.98, -0.181, 18.758], [9.881, 6.207, 22.345], [0.984, 3.892, 18.691], [8.13, 10.048, 22.842], [6.38, 3.682, 22.544], [8.13, 0.914, 24.317], [2.879, 2.209, 23.94], [1.129, 10.046, 22.84], [9.882, 3.678, 22.54], [8.132, 4.794, 22.821], [1.132, 0.912, 24.316], [4.627, 8.598, 24.36], [9.856, 1.21, 20.261], [4.63, 0.912, 24.315], [10.11, 0.058, 18.632], [1.105, 5.382, 20.571], [5.741, 6.179, 14.95], [1.129, -0.218, 20.678], [6.38, 8.936, 22.552], [8.132, 3.356, 24.354], [6.379, 0.963, 22.358], [6.378, 7.454, 23.931], [2.655, 7.74, 19.004], [6.001, 6.959, 16.855], [1.076, 2.418, 20.364], [4.628, 4.793, 22.823], [2.878, 8.932, 22.549], [9.714, 2.632, 18.398], [9.88, 0.958, 22.359], [4.56, 5.602, 17.35], [8.127, 6.159, 24.295], [8.056, -0.108, 16.733], [2.764, 1.26, 20.166], [2.005, 2.098, 17.962], [8.104, -0.1, 20.633], [4.628, 3.355, 24.356], [8.133, 3.744, 19.098], [4.52, 8.962, 19.103], [6.401, 6.445, 20.286], [4.915, 8.653, 16.771], [11.072, 6.216, 12.663], [9.672, 5.126, 18.715], [6.261, 10.454, 13.816], [8.001, 7.244, 16.799], [8.183, 9.017, 18.556], [9.887, 1.054, 16.318], [1.099, 4.888, 16.993], [10.447, 6.825, 16.594], [7.93, 1.681, 14.775], [2.176, 2.825, 15.398], [2.442, 9.169, 14.927], [2.176, 2.043, 12.565], [5.926, 0.656, 16.415], [2.811, 4.718, 13.083], [8.111, 7.516, 20.462], [6.045, -0.106, 18.653], [3.089, 5.001, 15.537]]}, "run_times": ["melt and quench of 2 cells with the learned potential PET-MAD, 64 runs (162 atoms): 1,971 to 5,144 s each on 4 vCPUs (AMD EPYC, Intel Xeon).", "r²SCAN relaxation, 126 runs (162 atoms): 99 to 1,410 s each on 16 vCPUs (AMD EPYC, Intel Xeon).", "HSE06 single point, 4 runs (162 atoms): 381 to 1,614 s each on 16 vCPUs (AMD EPYC, Intel Xeon)."]}